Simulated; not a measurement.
{"material": "amorphous SiO₂/largely crystalline HfO₂ with an oxide layer of 50% Al and 50% Sn", "family": "dipole layers between amorphous silica and largely crystalline hafnia", "design": {"dopant": "Al", "codopant": "Sn", "share": 50}, "added_cations_1e14_per_cm2": {"Al": 3.63, "Sn": 3.63}, "method": "Learned potentials made this structure. NEP89 quenched the two films, and PET-MAD relaxed them, and then, with every mass set to 25 u, melted the middle of the stack at 5000 K, held it at 3200 K for 4.5 ps, cooled it to 1400 K in 9 ps and then to 100 K, and relaxed it. r²SCAN at 500 eV (PAW, Γ point, dipole correction) then relaxed it for up to 12 steps, towards 0.12 eV/Å. Atoms tagged 0 stayed where the potentials put them, and those tagged 2 moved as one body. The undoped stacks' and crystalline oxides' values were calculated beforehand in the DFT code, with the same PAW files. A threshold shift is the vacuum step of a blank, which is the same stack with a layer of HfO₂, less this stack's.", "check_against_measurements": "This method missed its check: for six elements, differences between mean shifts were 0.32 V off, where 0.25 was allowed and predicting no change gives 0.44. That supports a large change's direction, and not its size. The other quantities are unchecked. Measured with Al alone, in other stacks: +40 mV for each 10¹⁴/cm² (Suarez-Segovia et al., IEEE Electron Device Letters), and +0.12 V for 0.56 nm of its oxide (Zheng et al., IEEE Transactions on Electron Devices, 2022). No measured shift was compared for Sn.", "limits": "There is no silicon channel, gate metal or fixed charge, and the layer was put at the interface by hand. The potentials have no explicit long-range electrostatics. PET-MAD's energies favour large dipoles more than r²SCAN's do, so it probably exaggerates differences between layers. The slab's free faces can set its gap. The melt's height is fixed by an assumed volume for each oxide, which the added thickness mostly repeats.", "note": "This is one small glass. Its step scatters from glass to glass by 0.6 to 1.2 V, depending on the layer, so only the mean of many is a prediction. A state's shares are as the DFT code divides it among the atoms, and another division would give other shares.", "zero_of_the_shifts": "The blank only adds HfO₂ to HfO₂, which should shift nothing, yet its vacuum step lies 0.26 ± 0.05 V from that of the stack with no layer, for an unknown cause. So the zero of these shifts is unsure by about that much, and those from the blank were mostly more negative than the measured ones.", "threshold_shift_of_all_cells_V": {"mean": 0.034, "standard_error": 0.079, "cells": 118, "mean_from_the_stack_with_no_layer": 0.298}, "r2SCAN": {"vacuum_step_hafnia_less_silica_eV": -0.953, "slab_gap_eV": 3.319, "highest_filled_state_shares": {"O": 0.95, "Si": 0.01, "Hf": 0.03, "Al": 0.01, "Sn": 0.01}, "lowest_empty_state_shares": {"O": 0.6, "Si": 0.03, "Hf": 0.02, "Al": 0.04, "Sn": 0.32}, "threshold_shift_V": -0.343, "largest_force_left_eV_per_angstrom": 0.113, "dopants": {"Al": {"effective_coordination_number": 4.3, "oxygen_bond_angstrom": 1.817, "share_of_its_oxygens_on_Si": 0.18, "share_of_its_oxygens_on_Hf": 0.53}, "Sn": {"effective_coordination_number": 4.42, "oxygen_bond_angstrom": 1.983, "share_of_its_oxygens_on_Si": 0.35, "share_of_its_oxygens_on_Hf": 0.29}}, "Si_O_Si_bridges": 43, "oxygens_on_one_Si": 11, "O_O_bonds": 0}, "structure_from_the_learned_potentials": {"cell_angstrom": [10.5, 10.5, 29.0], "elements": "O O Si O O O O Si O O O Si O O O Si O Si Si O O O O O O O Si O Si Si O O O Si O O Si O Si O Si O O O O Si O O Si O Si O O O O Si O O Si O O Si Si O O Si Si O Si Si O O O O Hf O O O O O O O O O Hf Hf O Hf Hf O O Hf O Hf O O O Hf O Hf Hf O O O O O O Hf Hf O O O Hf Hf O O Hf O Hf O O Hf O O O Hf O O O O Hf Hf O Hf O O O Hf O O O O Hf Hf O O O O Al O O Al O O Sn Sn Sn O O O O O Sn Al Al O", "tags": "1000100110000110010010110010011010101111100110011111001110000100111100112212111222122212111221121121212122212211121212112222122111122211211121211111111111111111111111", "positions_angstrom": [[6.374, 9.15, 9.966], [10.329, 9.98, 5.555], [3.38, 1.358, 6.258], [6.757, 5.049, 8.452], [0.826, 9.298, 9.97], [6.169, 8.656, 5.754], [4.841, 9.188, 7.937], [3.782, 9.018, 11.836], [4.605, 8.66, 14.972], [3.032, 5.545, 5.329], [8.821, 7.913, 5.63], [7.364, 7.682, 6.298], [7.902, 3.769, 6.483], [8.216, 7.731, 10.801], [3.029, 1.964, 10.344], [0.332, 0.782, 6.373], [10.494, 8.426, 7.663], [4.178, 2.089, 9.235], [10.331, 9.633, 8.752], [9.469, 2.91, 8.479], [9.441, 4.406, 10.881], [4.723, 3.605, 9.079], [4.953, 5.818, 10.434], [5.314, 0.956, 9.515], [10.488, 4.592, 6.774], [1.016, 7.548, 5.364], [10.26, 3.553, 9.791], [3.54, 8.05, 5.992], [9.413, 3.357, 6.918], [4.628, 6.124, 12.019], [0.389, 4.387, 13.218], [0.295, 0.471, 7.976], [0.492, 2.399, 10.661], [10.304, 8.426, 6.033], [4.704, 7.745, 12.218], [1.853, 0.997, 5.937], [0.954, 9.363, 11.568], [1.866, 9.717, 14.749], [6.364, 8.357, 18.537], [8.176, 4.132, 13.088], [1.827, 1.875, 11.393], [9.912, 2.078, 6.051], [6.963, 6.157, 5.994], [6.658, 3.894, 10.881], [0.884, 4.599, 9.244], [3.625, 4.202, 6.096], [1.872, 6.428, 7.495], [2.23, 8.477, 12.137], [7.728, 8.498, 9.424], [3.813, 9.391, 10.275], [5.805, 4.624, 9.712], [1.392, 0.382, 11.955], [3.558, 1.579, 7.865], [3.666, 2.724, 5.406], [3.183, 5.69, 12.582], [5.073, 9.854, 9.375], [2.399, 2.463, 12.793], [4.324, 0.111, 5.791], [2.386, 6.914, 6.011], [5.187, 4.408, 6.463], [7.48, 7.823, 7.897], [8.828, 7.897, 12.359], [4.714, 9.126, 6.335], [2.556, 3.998, 7.319], [4.185, 10.145, 17.649], [9.508, 4.825, 12.464], [6.663, 4.027, 12.512], [1.36, 6.668, 14.559], [6.7, 4.818, 6.84], [1.29, 4.928, 7.731], [9.402, 6.415, 12.628], [8.796, 9.707, 9.206], [6.358, 5.708, 23.606], [1.108, 8.462, 21.846], [3.054, 3.416, 18.356], [1.1, 5.734, 21.654], [6.339, 7.176, 19.932], [1.023, 10.299, 17.678], [8.084, 2.34, 18.007], [4.612, 8.463, 21.834], [4.61, 0.488, 21.649], [6.358, 0.457, 23.602], [8.048, 8.422, 13.684], [2.856, 5.709, 23.6], [9.861, 9.581, 22.143], [8.106, 1.744, 23.239], [2.716, 4.576, 19.951], [8.107, 6.993, 23.236], [1.099, 0.767, 19.503], [10.009, 1.959, 19.475], [6.454, 8.962, 16.936], [4.608, 1.746, 23.232], [4.607, 3.212, 21.843], [4.622, 0.734, 19.38], [6.337, 4.606, 20.017], [9.858, 8.146, 23.671], [2.489, 4.265, 15.063], [8.191, 0.858, 19.382], [6.356, 8.149, 23.658], [4.643, 6.055, 19.593], [4.608, 6.998, 23.227], [9.936, 9.941, 20.025], [6.356, 2.898, 23.667], [2.822, 1.86, 19.655], [1.104, 3.209, 21.843], [9.855, 5.704, 23.606], [8.114, 8.458, 21.846], [9.696, 8.656, 18.431], [9.853, 4.328, 22.136], [9.854, 2.896, 23.664], [10.098, 8.922, 12.251], [9.918, 4.637, 19.944], [8.053, 6.056, 19.625], [2.854, 4.33, 22.136], [2.488, 7.609, 16.575], [2.861, 8.148, 23.657], [2.969, 8.572, 18.332], [9.861, 0.456, 23.615], [9.674, 3.608, 18.1], [9.892, 8.046, 16.385], [2.855, 2.898, 23.663], [2.861, 9.581, 22.132], [8.113, 0.482, 21.658], [4.609, 5.733, 21.65], [7.904, 7.685, 18.319], [1.106, 1.745, 23.235], [2.862, 0.457, 23.6], [8.018, 4.856, 18.055], [4.579, 4.783, 18.057], [6.308, 9.719, 19.58], [6.365, 3.44, 18.208], [6.358, 4.33, 22.137], [8.104, 3.205, 21.843], [1.105, 6.995, 23.235], [6.352, 1.79, 19.684], [9.576, 3.6, 16.058], [8.105, 5.733, 21.654], [0.994, 6.127, 19.584], [2.884, 7.068, 19.759], [2.837, 9.854, 19.948], [1.103, 0.486, 21.654], [1.26, 2.914, 17.604], [6.364, 9.581, 22.132], [8.207, 9.284, 15.543], [0.625, 5.474, 17.598], [9.605, 0.04, 15.288], [4.818, 7.69, 18.269], [6.327, 3.495, 16.185], [5.165, 9.925, 16.078], [4.324, 1.058, 15.28], [4.632, 2.235, 17.972], [0.705, 0.007, 15.912], [6.709, 0.234, 15.304], [9.758, 7.168, 19.925], [0.88, 3.35, 15.565], [2.854, 7.986, 14.668], [2.862, 0.871, 13.944], [4.046, 10.313, 12.734], [8.558, 10.202, 17.817], [1.031, 7.823, 18.398], [5.982, 2.701, 13.135], [5.807, 5.376, 12.858], [6.051, 2.068, 14.976], [0.811, 6.936, 16.544], [1.93, 5.182, 13.662], [1.422, 1.504, 15.242]]}, "structure_after_r2SCAN": {"cell_angstrom": [10.5, 10.5, 29.0], "elements": "O O Si O O O O Si O O O Si O O O Si O Si Si O O O O O O O Si O Si Si O O O Si O O Si O Si O Si O O O O Si O O Si O Si O O O O Si O O Si O O Si Si O O Si Si O Si Si O O O O Hf O O O O O O O O O Hf Hf O Hf Hf O O Hf O Hf O O O Hf O Hf Hf O O O O O O Hf Hf O O O Hf Hf O O Hf O Hf O O Hf O O O Hf O O O O Hf Hf O Hf O O O Hf O O O O Hf Hf O O O O Al O O Al O O Sn Sn Sn O O O O O Sn Al Al O", "tags": "1000100110000110010010110010011010101111100110011111001110000100111100112212111222122212111221121121212122212211121212112222122111122211211121211111111111111111111111", "positions_angstrom": [[6.396, 9.137, 9.968], [10.329, 9.98, 5.555], [3.38, 1.358, 6.258], [6.757, 5.049, 8.452], [0.841, 9.278, 9.948], [6.169, 8.656, 5.754], [4.841, 9.188, 7.937], [3.811, 9.009, 11.803], [4.234, 8.543, 14.623], [3.032, 5.545, 5.329], [8.821, 7.913, 5.63], [7.364, 7.682, 6.298], [7.902, 3.769, 6.483], [8.253, 7.609, 10.678], [3.05, 1.919, 10.317], [0.332, 0.782, 6.373], [10.494, 8.426, 7.663], [4.207, 2.077, 9.224], [10.331, 9.633, 8.752], [9.469, 2.91, 8.479], [9.416, 4.32, 10.866], [4.723, 3.605, 9.079], [4.88, 5.766, 10.441], [5.348, 0.946, 9.487], [10.488, 4.592, 6.774], [1.016, 7.548, 5.364], [10.265, 3.532, 9.768], [3.54, 8.05, 5.992], [9.413, 3.357, 6.918], [4.596, 6.093, 12.03], [0.276, 4.165, 13.211], [0.295, 0.471, 7.976], [0.503, 2.342, 10.566], [10.304, 8.426, 6.033], [4.71, 7.709, 12.117], [1.853, 0.997, 5.937], [0.927, 9.31, 11.545], [1.577, 9.578, 14.504], [5.982, 8.09, 18.203], [8.094, 4.043, 13.066], [1.821, 1.849, 11.323], [9.912, 2.078, 6.051], [6.963, 6.157, 5.994], [6.673, 3.908, 10.839], [0.878, 4.603, 9.244], [3.625, 4.202, 6.096], [1.872, 6.428, 7.495], [2.234, 8.441, 12.101], [7.738, 8.484, 9.398], [3.82, 9.367, 10.237], [5.794, 4.63, 9.704], [1.338, 0.355, 11.916], [3.558, 1.579, 7.865], [3.666, 2.724, 5.406], [3.148, 5.704, 12.693], [5.095, 9.842, 9.374], [2.349, 2.463, 12.722], [4.324, 0.111, 5.791], [2.386, 6.914, 6.011], [5.187, 4.408, 6.463], [7.48, 7.823, 7.897], [8.796, 7.769, 12.248], [4.714, 9.126, 6.335], [2.556, 3.998, 7.319], [3.824, 9.907, 17.349], [9.428, 4.709, 12.444], [6.596, 3.953, 12.468], [1.088, 6.407, 14.337], [6.7, 4.818, 6.84], [1.29, 4.928, 7.731], [9.378, 6.299, 12.569], [8.8, 9.708, 9.214], [5.942, 5.43, 23.239], [0.692, 8.184, 21.478], [2.632, 3.197, 17.939], [0.683, 5.456, 21.287], [5.952, 6.912, 19.584], [0.693, 10.049, 17.371], [7.611, 2.004, 17.644], [4.196, 8.186, 21.467], [4.194, 0.211, 21.282], [5.942, 0.18, 23.234], [7.86, 8.28, 13.444], [2.439, 5.432, 23.233], [9.444, 9.304, 21.776], [7.69, 1.467, 22.871], [2.297, 4.324, 19.56], [7.69, 6.716, 22.869], [0.692, 0.583, 19.155], [9.512, 1.664, 19.192], [6.082, 8.707, 16.621], [4.192, 1.469, 22.865], [4.19, 2.935, 21.476], [4.188, 0.516, 19.06], [5.918, 4.352, 19.661], [9.441, 7.869, 23.303], [2.242, 4.028, 15.12], [7.737, 0.53, 19.042], [5.939, 7.871, 23.29], [4.239, 5.809, 19.239], [4.191, 6.721, 22.86], [9.528, 9.666, 19.667], [5.939, 2.621, 23.3], [2.416, 1.655, 19.301], [0.687, 2.932, 21.476], [9.439, 5.427, 23.239], [7.698, 8.181, 21.478], [9.336, 8.36, 18.118], [9.437, 4.051, 21.769], [9.438, 2.619, 23.296], [10.091, 8.787, 12.204], [9.529, 4.354, 19.567], [7.662, 5.784, 19.27], [2.438, 4.052, 21.769], [2.162, 7.445, 16.258], [2.445, 7.871, 23.29], [2.582, 8.344, 18.029], [9.445, 0.179, 23.248], [9.197, 3.247, 17.796], [9.547, 7.78, 16.062], [2.439, 2.62, 23.296], [2.444, 9.304, 21.765], [7.697, 0.205, 21.291], [4.193, 5.456, 21.283], [7.528, 7.411, 17.974], [0.69, 1.468, 22.868], [2.446, 0.18, 23.232], [7.616, 4.556, 17.728], [4.173, 4.554, 17.701], [5.954, 9.454, 19.245], [5.934, 3.184, 17.9], [5.942, 4.052, 21.77], [7.688, 2.928, 21.476], [0.688, 6.718, 22.867], [5.931, 1.527, 19.374], [9.156, 3.262, 15.758], [7.689, 5.455, 21.287], [0.628, 5.82, 19.217], [2.486, 6.829, 19.441], [2.41, 9.64, 19.612], [0.687, 0.209, 21.287], [0.777, 2.552, 17.384], [5.948, 9.304, 21.765], [7.922, 9.093, 15.334], [0.361, 5.173, 17.183], [9.294, -0.134, 15.012], [4.425, 7.45, 17.941], [5.942, 3.338, 15.88], [4.838, 9.71, 15.801], [4.067, 0.919, 15.141], [4.215, 2.011, 17.647], [0.384, -0.142, 15.629], [6.402, 0.01, 15.021], [9.383, 6.869, 19.57], [0.495, 3.214, 15.36], [2.504, 7.809, 14.35], [2.623, 0.756, 13.82], [3.966, 10.377, 12.604], [8.203, 9.903, 17.449], [0.659, 7.518, 18.041], [5.889, 2.582, 12.935], [5.747, 5.296, 12.849], [5.816, 1.849, 14.733], [0.505, 6.709, 16.221], [1.88, 4.929, 13.64], [1.08, 1.375, 14.968]]}, "run_times": ["melt and quench of 2 cells with the learned potential PET-MAD, 64 runs (166 atoms): 2,218 to 4,771 s each on 4 vCPUs (AMD EPYC, Intel Xeon).", "r²SCAN relaxation, 128 runs (166 atoms): 93 to 1,556 s each on 16 vCPUs (AMD EPYC, Intel Xeon).", "HSE06 single point, 4 runs (166 atoms): 420 to 564 s each on 16 vCPUs (AMD EPYC)."]}